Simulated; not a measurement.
{"formula": "BaV10O15", "space_group": "Cmce", "property": "lattice thermal conductivity", "of": {"temperature_K": 300}, "method": {"name": "the phonons' Boltzmann equation with three-phonon, four-phonon and isotope scattering but none by spins, and wave-like tunnelling between branches, on forces from r²SCAN+U", "program": "The DFT code, phono3py 4.13 and FourPhonon 1.3, with our own scripts for the force constants", "known_error": "Our test against measurement left out runs that failed such a check."}, "notes": ["An element's sites are numbered in the order in which the structure lists them.", "Wavevectors q are in the reciprocal axes of the conventional cell.", "The remaining notes are on the crystal's structure and ground state.", "In our tests on oxides, the gap in r²SCAN with a U missed measured ones by 0.5 eV on average, and was about as often too wide as too narrow.", "r²SCAN+U can choose the wrong magnetic order, or give one to a crystal that really has none."], "caution": "Some of these results are doubtful; see the notes after them.", "values": {"conductivity_W_per_m_K": null}, "structure": {"cell": {"a": 11.58, "b": 10.174, "c": 9.547}, "sites": [["Ba", "4a", 0, 0, 0], ["V", "8f", 0, 0.1773, 0.3687], ["V", "16g", 0.1248, 0.0861, 0.6416], ["V", "16g", 0.2442, 0.166, 0.1186], ["O", "4b", 0.5, 0, 0], ["O", "8d", 0.2601, 0, 0], ["O", "8e", 0.25, 0.3223, 0.25], ["O", "8f", 0, 0.1573, 0.7542], ["O", "16g", 0.123, 0.2381, 0.5032], ["O", "16g", 0.1258, 0.0866, 0.2578]], "relaxed_in": "r²SCAN+U (U = 1 eV on V)", "starting_structure": "a measured one from the Crystallography Open Database"}, "ground_state": {"method": "r²SCAN+U", "program": "dft", "energy_above_hull_meV_per_atom": 0, "magnetic_order": "antiferromagnetic", "kind_of_order_is_decided_in_this_method": false}, "notes_on_the_results": {"notes": ["The conductivity isn't settled, since the fitted force constants miss the cubic forces by 31.2%, where the limit is 25%. That is a failure of the fit, which in a magnet or a metal can come of the electrons changing their state as the atoms move.", "The solution itself came to 7.79 W/(m K), as a mean over directions. That and the figures below may be far off, and count as no values. The force constants were fitted to the forces in 36 randomly displaced supercells, with Born charges found by perturbation theory with PBEsol+U, on the crystal as relaxed in that, with a U of 2.4 eV on V.", "By direction, the solution came to 7.17 W/(m K) in the plane of a and b, and 9.01 along c.", "The forces are those of the antiferromagnetic state that was calculated, at 0 K. Its spins or orbitals then have less symmetry than the crystal, so the fit averages the force constants over their domains, and misses the harmonic forces by 1.5%. Heat that the spins carry is left out, and so is their scattering of phonons. That scattering would lower the lattice's part, above all where the spins are disordered. In our test at 300 K, MnF₂, MnO and MnTe, and NiO and Fe₂O₃ with a U, came out at 0.7 to 1.4 times their measured conductivities, but Cr₂O₃ at 3.4 times.", "The heat capacity is 2.91 MJ/(m³ K). In displacements as large as classical thermal motion's, the cubic forces are 16% of the harmonic ones. The strongest bonds set that figure, which says little of a loosely held atom. Over all the modes, most of which carry little heat, the phonons' widths are on average 0.8% of their frequencies. Four-phonon collisions make 3% of the scattering of those that carry the heat.", "Half of the heat is carried by phonons below 62 cm⁻¹, and nine tenths below 188, in a spectrum that reaches 649. Half is carried by free paths of over 68 nm, in modes that hold 0.58% of the heat capacity. Half is carried by phonons that are faster than 3.3 km/s, and half by those that live longer than 23 ps. These medians follow whichever modes still carry the heat, so more scattering can raise them.", "By frequency, in steps of 50 cm⁻¹ from zero, the shares of the heat are 27, 36, 22, 7, 3 and 2%, with 3% above 300. By branch, counted from the lowest at each wavevector, the first 6 carry 26, 20, 13, 0, 1 and 1%, and the other 150 together 40%.", "These are the 8 modes with the largest shares of the heat on this mesh of 90 wavevectors, each with its number of equivalent wavevectors, its frequency, speed and lifetime, and their joint share: branch 3 at q = (0, 0, 1/5), ×2, 51 cm⁻¹, 6.8 km/s, 64 ps, 8.2%; branch 1 at q = (0, 1/3, 1/5), ×4, 47 cm⁻¹, 3.5 km/s, 42 ps, 4.1%; branch 2 at q = (1/3, 0, 1/5), ×4, 47 cm⁻¹, 3.7 km/s, 40 ps, 3.8%; branch 1 at q = (0, 1/3, 0), ×2, 41 cm⁻¹, 3.6 km/s, 54 ps, 3.7%; branch 1 at q = (1/3, 0, 0), ×2, 37 cm⁻¹, 3.7 km/s, 55 ps, 3.4%; branch 3 at q = (1/3, 0, 0), ×2, 67 cm⁻¹, 4.8 km/s, 29 ps, 3.0%; branch 1 at q = (1/3, 1/3, 1/5), ×8, 59 cm⁻¹, 3.0 km/s, 24 ps, 2.9%; branch 2 at q = (0, 1/3, 1/5), ×4, 50 cm⁻¹, 3.6 km/s, 28 ps, 2.9%. The modes nearest Γ also stand for the longer waves that the mesh misses, so their shares, and those of the lowest frequencies, depend on the mesh.", "It would be 3% higher without four-phonon scattering, the same with one isotope of each element, and the same by relaxation times. Tunnelling between modes gives 7% of it, or 0.55 W/(m K), which is left out of the shares of the heat above. Our own correction for the longest sound waves, which phono3py's mesh samples poorly, gives 17% of the conductivity. In grains of 100 nm, whose walls scatter every phonon, it is 4.67 W/(m K), or 60% as much. That includes 0.56 W/(m K) of tunnelling, which was calculated again with the walls' scattering added to the modes' widths. Of the heat in those grains, tunnelling aside, half is carried below 106 cm⁻¹ and nine tenths below 240, and the lowest three branches carry 38%. With tunnelling, the conductivity within such a grain is 4.37 W/(m K) along a, 4.27 along b and 5.38 along c. Tunnelling isn't calculated again for the mean values without four-phonon scattering and with one isotope of each element, but is held at 0.55 W/(m K).", "By the fitted force constants, the lowest optical mode at Γ is 75 cm⁻¹, with 92% of its kinetic energy on Ba; and the lowest mode of the waves that double the cell, at q = (0, 0, 1/2), is 67 cm⁻¹, moving the atoms mostly along a, with 60% of its kinetic energy on Ba, 28% on V (13% on V3 and 10% on V2) and 12% on O. A mode can be low because its atoms are heavy, so these shares needn't show which atom is held most loosely.", "A separate calculation of its harmonic spectrum, by frozen waves, found no imaginary mode at its own wavevectors.", "The remaining notes are on the crystal's structure and ground state.", "The magnetic order is undecided, since the lowest states are too close to rank with confidence.", "In its magnetic order, a distortion strains the crystal by up to 0.3% and shifts atoms by up to 0.01 Å, which is averaged out in the structure that is given."]}, "run_times": {"this_property": ["Drawing of randomly displaced supercells: 4 s on 4 vCPUs (AMD EPYC).", "r²SCAN+U single point, 38 runs (spin-polarised): from 2.8 min (156 atoms, 4 k-points) to 18 min (260 atoms, 3 k-points) on 16 vCPUs (AMD EPYC), summing to 6.0 h.", "r²SCAN+U single point, 2 runs (260 atoms, spin-polarised): 12 min (6 k-points) and 19 min (2×2×2 k-mesh) on 32 vCPUs (AMD EPYC).", "PBEsol+U single point, 4 runs (52 atoms, spin-polarised): from 25 s (16 k-points) to 2.0 min (72 k-points) on 16 vCPUs (AMD EPYC), summing to 4.4 min.", "PBEsol+U search for the lowest filling of the orbitals (52 atoms, 6 k-points, spin-polarised, light settings): 3.8 min on 16 vCPUs (AMD EPYC).", "PBEsol+U relaxation (52 atoms, 36 k-points, spin-polarised, 6 steps): 2.1 min on 16 vCPUs (AMD EPYC).", "PBEsol+U single point with band energies, 3 runs (52 atoms, 72 k-points, spin-polarised): from 1.8 min (bands at 20 k-points) to 4.1 min (bands at 96 k-points) on 16 vCPUs (AMD EPYC), summing to 7.9 min.", "PBEsol+U DFPT permittivity and Born charges with their ground state (52 atoms, 48 k-points, further k-points of its own for the field's response, spin-polarised): 14 min on 16 vCPUs (AMD EPYC).", "phono3py and FourPhonon, phonon Boltzmann transport with three-phonon scattering and randomly sampled four-phonon processes, after a fit of force constants to given forces (52 atoms, 90 three-phonon q-points): 12 min on 16 vCPUs (AMD EPYC).", "Together these used 124 vCPU-hours."]}}